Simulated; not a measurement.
{"formula": "Mg6ZnCrO8", "space_group": "P4/mmm", "property": "electric field gradients and quadrupole couplings", "method": {"name": "r²SCAN+U (U = 1 eV on Cr)", "program": "dft", "known_error": "In our tests on 74 crystals, none a known magnet or with a U, 83 quadrupole couplings lay typically 10% from the measured ones, but small ones can be far off, and in four salts with nearly degenerate d orbitals Fe's Mössbauer splittings were mostly 1.6 to 3 times too large."}, "notes": ["The gradients are for atoms at rest. Vzz is the tensor's principal value of largest size. A coupling is the size of eQVzz/h, for the isotope's tabulated quadrupole moment Q (Stone, IAEA, INDC(NDS)-0833, 2021). A site's number counts its element's sites in the structure's order.", "The gradients are those of the magnetic state, whose order, uneven filling of the orbitals or slight distortion can give a site a gradient or an asymmetry that the structure's symmetry forbids. Where it makes a site's atoms differ, the largest is given. An NQR line leaves out the hyperfine field of that order, which would split it.", "The remaining notes are on the crystal's structure and ground state.", "r²SCAN+U can choose the wrong magnetic order, or give one to a crystal that really has none."], "caution": "The crystal's structure or ground state is in some doubt; see the notes after the results.", "values": {"sites": {"Mg1": {"Vzz_1e21_V_per_m2": -0.33, "asymmetry": 0.0, "isotope": "25Mg", "quadrupole_coupling_size_MHz": 1.59, "highest_NQR_line_MHz": 0.476}, "Mg2": {"Vzz_1e21_V_per_m2": -0.32, "asymmetry": 0.0, "isotope": "25Mg", "quadrupole_coupling_size_MHz": 1.53, "highest_NQR_line_MHz": 0.458}, "Mg3": {"Vzz_1e21_V_per_m2": -0.26, "asymmetry": 0.62, "isotope": "25Mg", "quadrupole_coupling_size_MHz": 1.25, "highest_NQR_line_MHz": 0.351}, "Zn": {"Vzz_1e21_V_per_m2": -0.29, "asymmetry": 0.0, "Vzz_axis": "along c (towards a neighbouring O)", "isotope": "67Zn", "quadrupole_coupling_size_MHz": 0.869, "highest_NQR_line_MHz": 0.261}, "Cr": {"Vzz_1e21_V_per_m2": 2.69, "asymmetry": 0.0, "isotope": "53Cr", "quadrupole_coupling_size_MHz": 9.74, "highest_NQR_line_MHz": 4.87}, "O1": {"Vzz_1e21_V_per_m2": 2.73, "asymmetry": 0.02, "isotope": "17O", "quadrupole_coupling_size_MHz": 1.69, "highest_NQR_line_MHz": 0.507}, "O2": {"Vzz_1e21_V_per_m2": 3.49, "asymmetry": 0.04, "isotope": "17O", "quadrupole_coupling_size_MHz": 2.16, "highest_NQR_line_MHz": 0.648}, "O3": {"Vzz_1e21_V_per_m2": -0.19, "asymmetry": 0.0, "isotope": "17O", "quadrupole_coupling_size_MHz": 0.118, "highest_NQR_line_MHz": 0.035}, "O4": {"Vzz_1e21_V_per_m2": 3.18, "asymmetry": 0.0, "isotope": "17O", "quadrupole_coupling_size_MHz": 1.97, "highest_NQR_line_MHz": 0.591}}}, "structure": {"cell": {"a": 4.256, "c": 8.423}, "sites": [["Mg", "1a", 0, 0, 0], ["Mg", "1b", 0, 0, 0.5], ["Mg", "4i", 0, 0.5, 0.2493], ["Zn", "1c", 0.5, 0.5, 0], ["Cr", "1d", 0.5, 0.5, 0.5], ["O", "2e", 0, 0.5, 0.5], ["O", "2f", 0, 0.5, 0], ["O", "2g", 0, 0, 0.2499], ["O", "2h", 0.5, 0.5, 0.2503]], "relaxed_in": "r²SCAN+U (U = 1 eV on Cr)", "starting_structure": "a calculated one from the Materials Project"}, "ground_state": {"method": "r²SCAN+U", "program": "dft", "energy_above_hull_meV_per_atom": 108, "magnetic_order": "antiferromagnetic", "kind_of_order_is_decided_in_this_method": false}, "notes_on_the_results": {"notes": ["At Mg1, Mg2, Mg3, Cr, O1, O2, O3 and O4, a coarser mesh of k-points may change the gradient by up to a quarter, or by 0.04 × 10²¹ V/m² where it is small.", "The remaining notes are on the crystal's structure and ground state.", "The magnetic order is undecided, since the lowest states are too close to rank with confidence.", "The Cr ions lie on a symmetry axis and, by a rough count from the net moment, may have their d level partly filled, and no run started from a Jahn–Teller distortion that alternates from ion to ion. So r²SCAN+U could have missed a gap that needs such a distortion, or an order of the orbitals or charges.", "The electrons with a U may settle in several states, and this is the lowest that a search found in this cell.", "The ground state's Fermi level lies about 1.4 eV above a gap of about 0.6 eV, with 2 electrons between them for every 32 atoms.", "The crystal comes out as a metal with its U, which suits insulators: a U favours moments, and an order of charges or orbitals that would open a gap can be missed."]}, "run_times": {"this_property": ["r²SCAN+U single point with electric field gradients, 2 runs (32 atoms, spin-polarised): 34 s (196 k-points) and 36 s (324 k-points) on 16 vCPUs."]}}